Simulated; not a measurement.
{"formula": "Ca3Zn4P2", "space_group": "P-62m", "property": "Bader charges", "method": {"name": "r²SCAN, with Bader's analysis of the density", "program": "our DFT code", "known_error": "In our tests on over 100 crystals, our DFT code's and VASP's mean charges of an element differed by 0.01 e in the median, and by about 0.3 e at most, in perchlorates, where our DFT code's match a calculation with all the electrons."}, "notes": ["Sites are numbered by element in the order of the structure's list, and are given only where an element's atoms differ by 0.05 e or more.", "A Bader charge is not an oxidation state: in a salt it's usually smaller, and in an alloy it also counts how the atoms share the space.", "Our own script averages the atoms' charges, and gives any maximum of the density on a bond between two like atoms of a non-metal or metalloid to those atoms.", "Electrons between the atoms, as in an electride, count as an atom's unless the density has a maximum there."], "values": {"mean_charges_e": {"Ca": 1.38, "Zn": -0.23, "P": -1.61}, "charges_of_unlike_sites_e": {"Zn1": -0.74, "Zn2": -0.05}, "mean_basin_volumes_Å3": {"Ca": 13.3, "Zn": 19.0, "P": 28.5}}, "structure": {"cell": {"a": 6.955, "c": 4.135}, "sites": [["Ca", "3f", 0.4269, 0, 0], ["Zn", "1a", 0, 0, 0], ["Zn", "3g", 0.7674, 0, 0.5], ["P", "2d", "1/3", "2/3", 0.5]], "relaxed_in": "r²SCAN", "starting_structure": "a calculated one from the Open Quantum Materials Database"}, "ground_state": {"method": "r²SCAN", "program": "our DFT code", "energy_above_hull_meV_per_atom": 73, "magnetic_order": "none"}, "run_times": {"this_property": ["Our DFT code, r²SCAN single point with Bader charges (9 atoms, 588 k-points): 22 s on 4 vCPUs (AMD EPYC)."]}}